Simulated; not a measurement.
{"formula": "PtAuTe3", "space_group": "P2_1/m", "property": "core-level shift in X-ray photoemission", "of": {"line": "Te 3d", "reference": "NiTe₂, in space group 164"}, "method": {"name": "r²SCAN without spin–orbit coupling, with a core electron lifted to the Fermi level on one atom in a supercell of 40 atoms, and the valence electrons relaxed (ΔSCF). Our own script subtracts the reference crystal's result", "program": "VASP 6.6.1", "known_error": "In our tests on 43 lines of metals it missed the measured shifts by 0.3 eV on average, and Pd's and Pt's in intermetallics were about 0.6 too high."}, "notes": ["The sites of Te are numbered as the structure lists them, and a value without a site is the mean over its atoms.", "A positive shift is a higher binding energy than the reference's. The initial-state part is from the level's depth in the ground state, and the screening part is positive where the hole is screened less well than in the reference. Satellites, vibrations and surfaces are left out.", "The level's depth is from the crystal's own cell, and the screening part from two runs of the supercell with the same settings, with the hole and without. There the hole's atom is a species of its own, and the others may have softer PAW files.", "The reference was calculated at its measured structure."], "structure": {"cell": {"a": 7.44, "b": 3.964, "c": 9.222, "beta": 89.24}, "sites": [["Pt", "2e", 0.093, 0.25, 0.3348], ["Au", "2e", 0.3904, 0.25, 0.7782], ["Te", "2e", 0.0377, 0.25, 0.8298], ["Te", "2e", 0.383, 0.25, 0.1641], ["Te", "2e", 0.7907, 0.25, 0.4932]], "relaxed_in": "r²SCAN+rVV10", "starting_structure": "a calculated one from the Alexandria database"}, "values": {"binding_energy_from_the_fermi_level_eV": 572.58, "binding_energy_shift_eV": -0.04, "initial_state_part_eV": -0.19, "screening_part_eV": 0.15, "binding_energy_from_the_fermi_level_by_site_eV": {"Te1": 572.56, "Te2": 572.36, "Te3": 572.8}, "binding_energy_shift_by_site_eV": {"Te1": -0.06, "Te2": -0.26, "Te3": 0.18}, "initial_state_part_by_site_eV": {"Te1": -0.23, "Te2": -0.33, "Te3": -0.01}, "screening_part_by_site_eV": {"Te1": 0.18, "Te2": 0.08, "Te3": 0.19}, "counted_from": "the Fermi level", "reference_counted_from": "the Fermi level"}, "ground_state": {"method": "r²SCAN+rVV10", "program": "our DFT code", "energy_above_hull_meV_per_atom": 95, "magnetic_order": "none"}, "run_times": {"this_property": ["VASP, r²SCAN ground state with its core levels, 2 runs: 87 s (3 atoms, 3,757 k-points) and 3.5 min (10 atoms, 320 k-points) on 16 vCPUs (AMD EPYC).", "VASP, r²SCAN ΔSCF core-level binding energy from a ground state and a core-hole run, 4 runs: from 7.0 min (40 atoms, 3×3×3 k-mesh) to 10 min (54 atoms, 25 k-points) on 16 vCPUs, summing to 34 min.", "Together these used 10 vCPU-hours.", "Its runs, timed or not, include those on its reference."]}}